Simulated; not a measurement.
{"formula": "BaB2Se4", "space_group": "Cc", "property": "point defect", "of": {"defect": "F on Se's site", "site": ["Se", "4a", 0.105, 0.2191, 0.5301]}, "method": {"name": "HSE06 supercell at one k-point, with the atoms held where r²SCAN+rVV10 left them after a search in PBEsol, and corrected for its size", "program": "VASP 6.6.1, with our DFT code for the band gap and the permittivities, and pydefect 0.10.1 for the correction"}, "notes": ["Charges from +1 to −1 were calculated, in a supercell of 56 atoms whose images lie 11.7 Å apart. There, at one mean-value k-point, away from Γ, VASP relaxed 13 defect structures with PBEsol, and then, with r²SCAN+rVV10, the best at each charge that the defect held. A relaxation stops, often at its first step in the second functional, once it is predicted to gain under 4 meV more in the first or 8 meV in the second, and that gain is counted. One that runs out of steps may have up to 50 meV left. The size correction (after Kumagai and Oba) uses a static permittivity of 9.0 to 10.7 by axis. Of three sites it is on the one that is lowest at a charge of +1, by 0.42 and 0.59 eV in PBEsol. Its other charges were started only there, and on another site its levels may differ. Of the four sites that Se has, only three were calculated.", "Only the nearest neighbours are listed, so longer bonds may be left out.", "The remaining notes are on the crystal's structure and ground state.", "The gap in r²SCAN+rVV10 is typically 20 to 30% too narrow, by our tests."], "caution": "Some of these results are doubtful; see the notes after them.", "structure": {"cell": {"a": 6.927, "b": 16.517, "c": 6.38, "beta": 112.34}, "sites": [["Ba", "4a", 0, 0.1556, 0], ["B", "4a", 0.0821, 0.4798, 0.9101], ["B", "4a", 0.3109, 0.1352, 0.588], ["Se", "4a", 0.105, 0.2191, 0.5301], ["Se", "4a", 0.2712, 0.4854, 0.7311], ["Se", "4a", 0.3088, 0.0475, 0.7906], ["Se", "4a", 0.4904, 0.1399, 0.4133]], "relaxed_in": "r²SCAN+rVV10", "starting_structure": "a guess, made by putting other elements into another crystal's structure, and relaxing or resizing it with learned potentials"}, "values": {"host_band_gap_eV": 2.92, "stable_charges": null, "transition_levels": [{"charges": "+1/-1", "above_valence_band_eV": null, "below_conduction_band_eV": null}]}, "ground_state": {"method": "r²SCAN+rVV10", "program": "our DFT code", "energy_above_hull_meV_per_atom": 0, "magnetic_order": "none"}, "notes_on_the_results": {"notes": ["VASP then ran HSE06 on four of the defect's structures and on the perfect cell, with the atoms held. Those are the states that were stable in r²SCAN or might become so, and the hybrid hasn't tested any other charge. The valence-band top is the perfect cell's highest level, moved by r²SCAN's step from its k-point to the true top, and the gap of 2.9 eV is HSE06's by our DFT code.", "As the Fermi level rises through the gap, the defect's charge seems to go from +1 to −1. (+1/−1) isn't settled: at a charge of 0, the study in r²SCAN, with self-interaction taken out, traps its electron, and the hybrid binds it less than that study does, and by under 0.6 eV if at all, on a structure from that study. Whatever that state's energy, the charges +1 and −1 cross 2.56 eV above the valence-band top and 0.36 eV below the conduction-band bottom, so the donor level is at least that deep. The charge of −1 may not be stable at all, since the state at a charge of 0 may lie lower.", "Counting from the valence-band top, the study from r²SCAN+rVV10's energies, in the same gap, has (+1/−1) at 2.44 eV.", "At a charge of +1, it has 1 B at 1.37 Å, where Se had 1 B at 1.92 Å, and lies 0.5 Å off the site. At a charge of −1, it has 1 B at 1.46 Å, where Se had 1 B at 1.92 Å (of which 1 B is now 3.40 Å away), and lies 1.9 Å off the site.", "These further numbers aren't settled. A state at a charge of 0 isn't counted, since a carrier is bound less than in r²SCAN with its self-interaction taken out. If it is counted, then by HSE06's own states, at +1, 0 and −1, the metastable (+1/0) lies 0.18 eV below the conduction-band bottom.", "HSE06 often makes so wide a gap too narrow, by a few tenths of an eV or, in the widest, by over 2 eV, so levels may lie further from one edge or both than is given, and one just inside the true gap may be missed."], "on_the_method": {"known_error": "Twenty donors' levels were 0.13 eV from measured ones on average, but the eight deeper than 0.1 eV were 0.3 off and the worst 1.2."}}, "run_times": {"this_property": ["Our DFT code, r²SCAN single point, 2 runs (14 atoms): 16 s (32 k-points) and 33 s (120 k-points) on 4 vCPUs (AMD EPYC).", "Our DFT code, r²SCAN single point with band energies (14 atoms, 32 k-points, bands at 80 k-points): 21 s on 16 vCPUs (AMD EPYC).", "Our DFT code, r²SCAN single point with band energies, 2 runs (14 atoms, 32 k-points): 22 s (bands at 15 k-points) and 26 s (bands at 25 k-points) on 4 vCPUs (AMD EPYC).", "Our DFT code, HSE06 single point with band energies (14 atoms, 32 k-points, bands at 3 k-points): 2.9 min on 16 vCPUs (AMD EPYC).", "Our DFT code, r²SCAN single point with band energies (14 atoms, 60 k-points, bands at 4 k-points): 22 s on 4 vCPUs (AMD EPYC).", "Our DFT code, r²SCAN DFPT Γ-point phonons, permittivity and Born charges with their ground state (14 atoms, 48 k-points, further k-points of its own for the field's response): 75 s on 16 vCPUs (AMD EPYC).", "pydefect, finite-size charge corrections, 17 runs: 2 to 3 s each on 4 vCPUs, summing to 37 s.", "Its runs, timed or not, include those on the perfect crystal, and the semilocal search for the defect's structures."]}}